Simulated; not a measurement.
{"formula": "C12H6Li2O4", "space_group": "P2_1/c", "property": "point defect", "of": {"defect": "F on O's site", "site": ["O", "4e", 0.1005, 0.6716, 0.5683]}, "method": {"name": "HSE06 supercell at one k-point, with the atoms held where r²SCAN+rVV10 left them after a search in PBEsol, and corrected for its size", "program": "VASP 6.6.1, with our DFT code for the band gap and the permittivities, and pydefect 0.10.1 for the correction"}, "notes": ["Only the nearest neighbours are listed, so longer bonds may be left out.", "The remaining notes are on the crystal's structure and ground state.", "The gap in r²SCAN+rVV10 is typically 20 to 30% too narrow, by our tests."], "caution": "Some of these results are doubtful; see the notes after them.", "structure": {"cell": {"a": 10.192, "b": 5.347, "c": 8.355, "beta": 100.76}, "sites": [["Li", "4e", 0.014, 0.1144, 0.147], ["H", "4e", 0.2732, 0.1774, 0.208], ["H", "4e", 0.2979, 0.6449, 0.4416], ["H", "4e", 0.497, 0.0545, 0.1673], ["C", "4e", 0.1401, 0.611, 0.1127], ["C", "4e", 0.2713, 0.5258, 0.0759], ["C", "4e", 0.3281, 0.2032, 0.6391], ["C", "4e", 0.3415, 0.6792, 0.9892], ["C", "4e", 0.4533, 0.2288, 0.1177], ["C", "4e", 0.4711, 0.6146, 0.9668], ["O", "4e", 0.0776, 0.0351, 0.6913], ["O", "4e", 0.1005, 0.6716, 0.5683]], "relaxed_in": "r²SCAN+rVV10", "starting_structure": "a measured one from the Crystallography Open Database"}, "values": {"host_band_gap_eV": 3.26, "stable_charges": [1, 0], "further_charges_may_be_stable": true, "transition_levels": [{"charges": "+1/0", "above_valence_band_eV": 1.99, "below_conduction_band_eV": 1.27}]}, "ground_state": {"method": "r²SCAN+rVV10", "program": "our DFT code", "energy_above_hull_meV_per_atom": 140, "magnetic_order": "none"}, "notes_on_the_results": {"notes": ["Charges from +1 to −1 were calculated, in a supercell of 96 atoms whose images lie 9.9 Å apart. There, at one mean-value k-point, away from Γ, VASP relaxed ten defect structures with PBEsol, and then, with r²SCAN+rVV10, the best at each charge that the defect held. A relaxation stops, often at its first step in the second functional, once it is predicted to gain under 4 meV more in the first or 8 meV in the second, and that gain is counted. One that runs out of steps may have up to 50 meV left. The size correction (after Kumagai and Oba) uses a static permittivity of 3.3 to 5.7 by axis. Of two sites it is on the one that is lowest at a charge of +1, by 0.09 eV in PBEsol. Its other charges were started only there, and on another site its levels may differ.", "VASP then ran HSE06 on two of the defect's structures and on the perfect cell, with the atoms held. Those are the states that were stable in r²SCAN or might become so, and the hybrid hasn't tested any other charge. The valence-band top is the perfect cell's highest level, moved by r²SCAN's step from its k-point to the true top, and the gap of 3.3 eV is HSE06's by our DFT code.", "As the Fermi level rises through the gap, the defect's charge goes from +1 to 0. (+1/0) lies 1.99 eV above the valence-band top and 1.27 eV below the conduction-band bottom. No negative state was found to be stable in the gap.", "Counting from the valence-band top, the study from r²SCAN+rVV10's energies, in the same gap, has (+1/0) at 1.80 eV.", "At a charge of +1, it has 1 C at 1.39 Å, where O had 1 C at 1.26 Å. At a charge of 0, with one unpaired electron and 60% of the atoms' spin on three C and one O, it has 1 C at 1.45 Å, where O had 1 C at 1.26 Å.", "At a charge of −1 the extra electrons spread widely from each of the search's usual starting structures that settled in PBEsol, whose conduction band lies too low. A DX centre isn't ruled out.", "HSE06 often makes so wide a gap too narrow, by a few tenths of an eV or, in the widest, by over 2 eV, so levels may lie further from one edge or both than is given, and one just inside the true gap may be missed.", "The remaining notes are on the crystal's structure and ground state.", "Its volume ends 5% smaller than in the measured structure from which it began."], "on_the_method": {"known_error": "Twenty donors' levels were 0.13 eV from measured ones on average, but the eight deeper than 0.1 eV were 0.3 off and the worst 1.2."}}, "run_times": {"this_property": ["Our DFT code, r²SCAN single point, 2 runs (48 atoms): 7 s (24 k-points) and 11 s (96 k-points) on 16 vCPUs (AMD EPYC).", "Our DFT code, r²SCAN single point with band energies, 3 runs (48 atoms, 24 k-points): from 14 s (bands at 48 k-points) to 15 s (bands at 74 k-points) on 16 vCPUs (AMD EPYC), summing to 43 s.", "Our DFT code, HSE06 single point with band energies (48 atoms, 30 k-points, bands at 3 k-points): 6.1 min on 16 vCPUs (Intel Xeon).", "Our DFT code, r²SCAN single point with band energies (48 atoms, 50 k-points, bands at 4 k-points): 14 s on 16 vCPUs (Intel Xeon).", "Our DFT code, r²SCAN DFPT Γ-point phonons, permittivity and Born charges with their ground state (48 atoms, 36 k-points, further k-points of its own for the field's response): 3.9 min on 16 vCPUs (Intel Xeon).", "pydefect, finite-size charge corrections, 11 runs: 2 to 4 s each on 4 vCPUs, summing to 33 s.", "Its runs, timed or not, include those on the perfect crystal, and the semilocal search for the defect's structures."]}}